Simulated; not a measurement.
{"material": "amorphous W₄₈Zr₃₈Al₁₄", "nominal_atomic_percent": {"Al": 14.0, "W": 48.0, "Zr": 38.0}, "how_its_cells_were_made": "The learned potential PET-MAD-S 1.6 cooled 6 melts of about 100 atoms (starting temperature 3000 to 3400 K) at 33 to 110 K/ps, with its pressure corrected to DFT's, to 45% of their starting temperature, and then to 300 K in a few ps. VASP, in r²SCAN at one k-point, without spin, then relaxed each glass's atoms and volume at 0 K. So fast a quench leaves more disorder than a real glass has, and the composition may really crystallise or unmix.", "cells": 6, "density": {"method": "The volume that VASP's r²SCAN gave after the learned potential's quench.", "known_error": "Against 31 measured amorphous metals it was 3% high on average, and its root-mean-square error in a change was 9%.", "g_per_cm3": 11.2}, "resistivity": {"method": "Calculated by the Kubo–Greenwood formula, in r²SCAN without spin, by our plane-wave PAW DFT code, at 500 eV on a shifted 3×3×3 mesh. The formula's delta function is broadened to a half-width of 0.1 eV at 1/e of its height. The cells' conductivities are averaged over the axes and then over the cells. The structure is VASP's relaxed one, with no thermal motion, so the temperature enters only by the Fermi function. Spin–orbit coupling, localisation beyond the cell, and a real sample's impurities, voids and surfaces are left out.", "known_error": "It narrowly missed our bar on 93 measured amorphous metals with under 40% of Mn, Fe and Co. It was about 10% low on average, and the root-mean-square error of the logarithm was 26% (32% among films), against 53% for one constant. By a split made afterwards, the 71 that are based on transition metals give 21% against 28%, with 83% of clearly different pairs in the right order, where our bar is 85%. All ten that measure over 300 µΩ cm came out at 0.4 to 0.7 of that. Only one of the 93 held nitrogen, and none was a boride or phosphide of an early transition metal.", "numerical_tests": "In tests on other cells, a 4×4×4 mesh moved seven resistivities by −2 to +7%. In PBEsol, 200 atoms moved three glasses' by about 1%, and raised a better conductor's by 19%. Our own sum on VASP's matrix elements agreed within 3% in three cells, in r²SCAN and PBEsol.", "cautions": ["Some of these results are doubtful; see the notes after them."], "at_300_k_microohm_cm": 161.0, "its_standard_error_over_the_cells": 4.0, "by_cell_microohm_cm": {"1": 160.0, "2": 175.0, "3": 166.0, "4": 149.0, "5": 164.0, "6": 156.0}, "at_other_broadenings_microohm_cm": {"0.05 eV": 168.0, "0.2 eV": 156.0, "0.4 eV": 150.0}, "notes_on_the_results": {"cautions": ["In cells 1, 2, 3 and 5, the program found no broadening at which the conductivity is level at 300 K.", "Among the checked alloys that were calculated at 100 to 200 µΩ cm, one constant did as well as this method (22%), so a small difference from another such alloy may not be real."]}}, "thermal_conductivity": {"method": "The electrons' part is from the same Kubo–Greenwood sums, in r²SCAN without spin, by our plane-wave PAW DFT code. The vibrations' part is by the harmonic theory of Allen and Feldman, in r²SCAN without spin, by our plane-wave PAW DFT code. That relaxed the atoms of cells 1 and 2 again, and found the force constants by perturbation theory, at 500 eV and Γ with the levels smeared by 0.2 eV. They were interpolated to 4×4×4 wavevectors, and the theory's delta function was given a standard deviation of 0.48 meV. The structure is frozen at every temperature. Anharmonicity and the long free paths of sound waves are left out.", "known_error": "It failed our check on 17 totals from laboratories, with a root-mean-square error of the logarithm of 44%, against 42% for a guess from one resistivity for all. Without one paper's three Fe–Sn films, whose values are indirect, those are 27 and 39%. By a split made afterwards, the seven non-magnetic ones, all bulk glasses of Zr or Pd, give 9 and 15%, but are too few to judge by. The electrons' part has the resistivity's error. In five non-magnetic glasses the vibrations' part was 0.4 to 0.8 of what the measured total leaves after the Wiedemann–Franz law. Only room temperature was compared.", "total_at_300_k_w_per_m_k": 5.11, "electrons_part_at_300_k_w_per_m_k": 4.62, "their_lorenz_number_v2_per_k2": 2.48e-08, "vibrations_part_at_300_k_w_per_m_k": 0.49, "total_by_temperature_w_per_m_k": {"100 K": 1.91, "150 K": 2.73, "200 K": 3.52, "250 K": 4.31, "300 K": 5.11, "400 K": 6.7, "500 K": 8.3, "600 K": 9.92}}, "thermopower": {"method": "The same Kubo–Greenwood sums, in r²SCAN without spin, by our plane-wave PAW DFT code.", "known_error": "It isn't converged in the mesh or the broadening, and halving or doubling that flipped its sign in about a third of 270 alloys. In three papers' nine glasses, eight of them based on Ca or Ga, its sign was right, and its root-mean-square error was 4 µV/K, against 6 for guessing zero. It didn't follow their changes with composition.", "at_300_k_microvolt_per_k": 2.5, "its_standard_error_over_the_cells": 0.7, "at_other_broadenings_microvolt_per_k": {"0.05 eV": 3.7, "0.2 eV": 1.6}}, "density_of_states": {"method": "Our sums over the same levels, in r²SCAN without spin, by our plane-wave PAW DFT code, each broadened by exp(−x²/s²) with s = 0.15 eV, and counting both spins.", "known_error": "It wasn't checked against measurements. A measured Sommerfeld coefficient is larger than the bare one, by the electrons' coupling to vibrations and spins.", "at_the_fermi_level_per_ev_and_atom": 0.78, "bare_sommerfeld_coefficient_mj_per_k2_and_mole_of_atoms": 1.8, "by_depth_below_the_fermi_level_per_ev_and_atom": {"0.5 eV": 0.95, "1 eV": 1.07, "1.5 eV": 1.14, "2 eV": 1.14, "2.5 eV": 1.01, "3 eV": 0.81, "3.5 eV": 0.76, "4 eV": 0.67, "4.5 eV": 0.47, "5 eV": 0.32, "5.5 eV": 0.21, "6 eV": 0.17, "6.5 eV": 0.15, "7 eV": 0.13, "7.5 eV": 0.09, "8 eV": 0.08}}, "thermodynamics": {"method": "Our harmonic sums over the modes of cells 1 and 2, in r²SCAN without spin, by our plane-wave PAW DFT code, at constant volume and with no part for electrons or spins.", "known_error": "They weren't checked against measurements. They leave out anharmonicity, expansion, the glass transition and the configurational entropy.", "heat_capacity_j_per_g_k": {"100 K": 0.131, "150 K": 0.16, "200 K": 0.174, "250 K": 0.181, "300 K": 0.186, "400 K": 0.19, "500 K": 0.193, "600 K": 0.194}, "vibrational_entropy_at_300_k_j_per_k_and_mole_of_atoms": 35.9, "zero_point_energy_mev_per_atom": 29.5}, "notes_on_the_results": {"remarks": ["1 of the 6 melts showed Bragg peaks at first, and ended amorphous only when cooled again, faster."]}, "run_times": ["r²SCAN ground state and Kubo–Greenwood sums in our DFT code, 6 runs (100 atoms): 276 to 338 s each on 16 vCPUs (AMD EPYC).", "r²SCAN relaxation, perturbation theory and Allen–Feldman sums in our DFT code, 2 runs (100 atoms): 2,851 to 2,897 s each on 16 vCPUs (AMD EPYC)."]}